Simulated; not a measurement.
{"formula": "C4H4N2O2", "space_group": "Pbca", "property": "relaxed structure and formation energy", "method": {"name": "r²SCAN+rVV10", "program": "dft", "known_error": "On molecular and organic crystals with hydrogen in our tests, none with a Hubbard U, it put 14 formation energies 0.1 eV per atom below their measured enthalpies, and made volumes 5% too small, on average. Its competing phases and elements may have used any of our builds. Put on one zero, their energies agreed within 0.13 meV per atom in nine of ten, but about one magnetic run in fifty ended in another state."}, "notes": ["The hull is built from a list of measured and predicted phases of these elements, in the same method. Most of those were relaxed by a learned potential and then loosely by DFT, which in a few left the potential's cell as it was.", "The formation energy leaves out zero-point energy, which matters with so much hydrogen.", "The cohesive energy is relative to free atoms, and not to free molecules.", "An organic compound can lie far above the hull and still keep, since its bonds change only over high barriers.", "The groups are judged by their atoms' distances, and leave out bonds to metals.", "A label such as C1 counts that element's sites, in the structure's order.", "The formation energy is relative to graphite, H₂ molecules, O₂ molecules and N₂ molecules.", "In a crystal of molecules, the gap in r²SCAN+rVV10 was typically 35 to 45% narrower than by G₀W₀ in our tests."], "values": {"formation_energy_eV_per_atom": -0.201, "energy_above_hull_meV_per_atom": 373, "cohesive_energy_eV_per_atom": 4.82, "band_gap_eV": 4.87, "gap_is_direct": true, "least_direct_gap_eV": 4.87, "density_g_per_cm3": 1.62, "volume_Å3_per_atom": 9.6, "magnetic_order": "none", "covalent_groups_of_non_metals_per_formula_unit": {"C4H4N2O2": 1}, "dimensions_of_bonding": 0, "is_polar": false, "nearest_neighbours_Å": {"H–O": 0.98, "C–H": 1.1, "C–N": 1.15}, "neighbours": {"C1": "1 H at 1.10 Å, 1 O at 1.40 Å and 2 C at 1.47 and 1.55 Å", "C2": "1 N at 1.15 Å and 1 C at 1.47 Å (N–C–C 178°)", "H1": "1 O at 0.98 Å, facing 1 N at 1.83 Å (O–H···N 161°)", "H2": "1 C at 1.10 Å", "O": "1 H at 0.98 Å and 1 C at 1.40 Å", "N": "1 C at 1.15 Å"}, "lowest_mixture_of_other_formulas": [{"formula": "NH4HCO3", "space_group": "Pccn", "share_of_atoms": 0.417, "formation_energy_eV_per_atom": -0.965, "structure_is_from": "the Materials Project"}, {"formula": "C", "share_of_atoms": 0.271}, {"formula": "NH4CH2O2N", "space_group": "Ibam", "share_of_atoms": 0.229, "formation_energy_eV_per_atom": -0.731, "structure_is_from": "the Materials Project"}, {"formula": "N2", "space_group": "P4_2/mnm", "share_of_atoms": 0.083, "formation_energy_eV_per_atom": -0.047, "structure_is_from": "the Materials Project"}], "energy_above_that_mixture_meV_per_atom": 373}, "measured": ["Measured at 130 K: a = 6.272 Å, b = 10.828 Å and c = 7.215 Å (Rychlewska et al., Acta Crystallographica B, 2008; COD 2104166). The relaxed volume is 6.0% smaller. In the measured cell, the relaxed fractional coordinates put every atom but H within 0.05 Å of its measured place, and every H within 0.14 Å. A measured place of H is often rough, above all where it was found with X-rays, which hardly see H and put it too near the atom that it is bonded to.", "Measured: volume 10.21 Å³/atom (130 K, diffraction)."], "structure": {"cell": {"a": 6.164, "b": 10.707, "c": 6.981}, "sites": [["C", "8c", 0.0984, 0.0119, 0.0671], ["C", "8c", 0.2017, 0.6089, 0.6082], ["H", "8c", 0.0935, 0.1531, 0.2352], ["H", "8c", 0.2186, 0.0681, 0.9901], ["O", "8c", 0.0317, 0.0687, 0.2373], ["N", "8c", 0.2207, 0.2034, 0.6464]], "relaxed_in": "r²SCAN+rVV10", "before_relaxation": {"source": "a measured one from the Crystallography Open Database", "space_group": "Pbca", "cell": {"a": 6.272, "b": 10.828, "c": 7.215}, "sites": [["C", "8c", 0.0965, 0.0115, 0.0641], ["C", "8c", 0.1971, 0.609, 0.6068], ["H", "8c", 0.085, 0.142, 0.229], ["H", "8c", 0.2018, 0.0659, 0.9997], ["O", "8c", 0.0297, 0.0683, 0.2308], ["N", "8c", 0.2272, 0.2019, 0.6434]]}}, "notes_on_the_results": {"notes": ["DFT reaches this structure both by itself and after a learned potential has taken the relaxation's first steps. No distortion of lower symmetry was looked for, except any that an order of spins or orbitals brings, so the crystal may be unstable against one.", "Its volume ends 6% smaller than in the measured structure from which it began. The calculation leaves out thermal and zero-point expansion.", "The strongest bonds, judged by their lengths, form separate C₄H₄O₂N₂ groups, and the shortest contact between those is H–N at 1.83 Å. Between atoms other than H it is O–N at 2.78 Å.", "Another structure of this formula, a measured one (COD 2233232) in space group Pna2_1, made of separate C₄H₄O₂N₂ molecules whose atoms are bonded differently, lies 225 meV per atom below the crystal. That structure has a formation energy of −0.426 eV per atom and 8.8 Å³ per atom, and is listed with 48 atoms in its primitive cell. On its own mesh of k-points, that structure's gap is 4.5 eV in r²SCAN+rVV10.", "No moments survive from a start with parallel spins.", "The band gap is direct, at Γ."]}, "run_times": {"relaxation_and_ground_state": ["The learned potential PET-MAD, first guess at the structure, which DFT may not use (48 atoms): 14 s on 4 vCPUs (AMD EPYC).", "r²SCAN+rVV10 single point, 2 runs (48 atoms, 24 k-points, spin-polarised): 13 to 17 s each on 16 vCPUs (Intel Xeon).", "r²SCAN+rVV10 relaxation, 4 runs (48 atoms): from 18 s (90 k-points, 2 steps) to 34 s (18 k-points, 8 steps) on 16 vCPUs (Intel Xeon), summing to 1.9 min.", "r²SCAN+rVV10 single point with band energies, 2 runs (48 atoms, 24 k-points): 3 s (bands at 4 k-points) and 7 s (bands at 57 k-points) on 16 vCPUs (AMD EPYC).", "Together these used 41 vCPU-minutes."]}}